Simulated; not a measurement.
{"formula": "CaCu", "space_group": "Pnma", "property": "plasma frequency and Fermi velocity", "method": {"name": "r²SCAN", "program": "The DFT code and BoltzTraP2 26.3.1", "known_error": "In our tests on 28 metals, its plasma frequencies missed the measured ones by 13% in the median and were mostly too high, most of all in the magnets Fe and FeSn, at 1.7 and 2.6 times the measured."}, "notes": ["BoltzTraP2 interpolated the bands from 486 irreducible k-points. The sums over the Fermi surface are at 300 K, without spin–orbit coupling. The plasma frequency is Drude's, unscreened. All electrons are taken to have one mean free path λ, which isn't calculated. Correlations that make electrons heavier are left out.", "The remaining notes are on the crystal's structure and ground state.", "A crystal with this formula and space group has been made, but this one began from another, predicted structure, and needn't have the same arrangement of atoms."], "structure": {"cell": {"a": 7.74, "b": 4.221, "c": 5.772}, "sites": [["Ca", "4c", 0.1797, 0.25, 0.1234], ["Cu", "4c", 0.0281, 0.25, 0.6]], "relaxed_in": "r²SCAN", "starting_structure": "a calculated one from the Open Quantum Materials Database"}, "values": {"plasma_frequency_eV": 4.56, "rms_fermi_velocity_1e5_m_per_s": 6.28, "resistivity_times_mean_free_path_1e-16_ohm_m2": 15.5, "lowest_plasma_frequency_eV": 3.65, "highest_plasma_frequency_eV": 5.24, "resistivity_times_mean_free_path_along_best_axis_1e-16_ohm_m2": 11.9, "resistivity_times_mean_free_path_along_worst_axis_1e-16_ohm_m2": 23.9}, "ground_state": {"method": "r²SCAN", "program": "dft", "energy_above_hull_meV_per_atom": 0, "magnetic_order": "none"}, "notes_on_the_results": {"notes": ["The plasma frequency is 5.24 eV along b, 4.66 along a and 3.65 along c, with a root mean square of 4.56. On their own k-mesh, these sums have 0.48 states per eV and atom at the Fermi level.", "The resistivity times λ is 11.9 × 10⁻¹⁶ Ω m² along b, 14.8 along a and 23.9 along c, with a harmonic mean of 15.5."]}, "run_times": {"this_property": ["r²SCAN single point with band energies (8 atoms, 240 k-points, bands at 84 k-points): 44 s on 4 vCPUs (Intel Xeon).", "r²SCAN single point with band energies, 4 runs (8 atoms, 240 k-points): from 11 s (bands at 192 k-points) to 24 s (bands at 320 k-points) on 16 vCPUs (Intel Xeon), summing to 71 s.", "BoltzTraP2, band interpolation and Boltzmann transport, 3 runs (8 atoms, 6 bands): from 5 s (84 irreducible k-points) to 6 s (486 irreducible k-points) on 4 vCPUs (AMD EPYC), summing to 17 s.", "Together these used 23 vCPU-minutes."]}}